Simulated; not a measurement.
{"formula": "Sc3GaN", "space_group": "Cmcm", "property": "magnetic ground state among collinear orders", "method": {"name": "r²SCAN", "program": "dft", "known_error": "On metals with no moment on V to Ni or in an f shell in our tests, it told rightly whether a magnet has a net moment or is an antiferromagnet in 4 of 7, gave moments to 7 of 18 that have no magnetic order, and made weak magnets' moments several times too large. Its competing phases and elements may have used any of our builds. Put on one zero, their energies agreed within 0.13 meV per atom in nine of ten, but about one magnetic run in fifty ended in another state."}, "notes": ["The moments are spins alone, and a site's is that within a sphere whose radius is about 0.4 of its atom's shortest bond.", "A label such as Sc1 counts that element's sites, in the structure's order."], "caution": "Some of these results are doubtful; see the notes after them.", "values": {"magnetic_order": "antiferromagnetic", "kind_of_order_is_decided_in_this_method": true, "net_moment_μB_per_formula_unit": 0.0, "site_moments_μB": {"Sc1": [0.07, -0.07], "Sc2": [0.07, -0.07]}, "list_of_orders": [{"order": "the ground state's order", "energy_meV_per_magnetic_atom": -8.9}, {"order": "no moments", "energy_meV_per_magnetic_atom": 0}]}, "structure": {"cell": {"a": 3.313, "b": 11.6, "c": 8.815}, "sites": [["Sc", "4c", 0, 0.0427, 0.25], ["Sc", "8f", 0, 0.3752, 0.0438], ["Ga", "4c", 0, 0.7449, 0.25], ["N", "4a", 0, 0, 0]], "relaxed_in": "r²SCAN", "starting_structure": "a calculated one from the Alexandria database"}, "ground_state": {"method": "r²SCAN", "program": "dft", "energy_above_hull_meV_per_atom": 87}, "notes_on_the_results": {"notes": ["By their coarse meshes of k-points, the list's energies can be several meV off.", "The crystal lies 87 meV per atom above another structure of this formula, one built by analogy with a form of Sc₃InN, in space group Pm-3m.", "Spins are opposed in all of the Sc2–Sc2 pairs at 3.00 Å and in none of the Sc1–Sc2 pairs at 3.13 Å. The pairs that N bridges at over 140° are Sc–N–Sc at 4.47 Å (180°) and 4.52 Å (180°), all opposed. Only some starts reach its moments, and DFT often gives such a metal moments that the real one lacks, so this one's may not be real.", "This is the lowest state found from eight collinear starts. The list's distances and energies, per Sc, are from rougher runs with fewer k-points, on the structure relaxed from parallel spins. With the two compared states relaxed and with the full k-points, this state lies 9.2 meV per Sc below the state without moments."]}}